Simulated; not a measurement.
{"formula": "BaHf(BO3)2", "space_group": "R-3c", "property": "electronic permittivity and Born charges", "method": {"name": "HSE06 perturbation theory, with the ions held, on the structure from r²SCAN", "program": "dft", "known_error": "In our tests of HSE06 on 19 crystals without moments, the electronic permittivity was typically 2% from the measured one, and at worst 35% too low."}, "notes": ["The indices and the reflectance, at normal incidence, hold well below the gap and above the vibrations, and the polarisability is by Clausius and Mossotti's relation. A single permittivity is a mean over directions, and the single index and the reflectance follow from the mean electronic permittivity. The principal indices are listed lowest first, and the birefringence is their spread.", "Tensors have x along a and y in the plane of a and b, and a Born tensor is that of the atom at its site's listed position, with a row for each direction of the field.", "The structure's stability wasn't tested in HSE06.", "The values leave out spin–orbit coupling.", "The remaining notes are on the crystal's structure and ground state.", "The gap in r²SCAN is typically 20 to 30% too narrow, by our tests."], "structure": {"cell": {"a": 5.155, "c": 33.951}, "sites": [["Ba", "6a", 0, 0, 0.25], ["Hf", "6b", 0, 0, 0], ["B", "12c", 0, 0, 0.1312], ["O", "36f", 0.0334, 0.4594, 0.2971]], "relaxed_in": "r²SCAN", "starting_structure": "a measured one from the Crystallography Open Database"}, "values": {"electronic_permittivity": 3.07, "refractive_index": 1.75, "principal_refractive_indices": [1.667, 1.791, 1.791], "birefringence": 0.124, "reflectance_below_the_gap": 0.075, "electronic_polarisability_Å3_per_formula_unit": 12.7, "electronic_permittivity_tensor": [[3.21, 0, 0], [0, 3.21, 0], [0, 0, 2.78]], "born_charges_e": [{"site": "Ba", "mean": 2.73, "tensor": [[2.65, 0, 0], [0, 2.65, 0], [0, 0, 2.88]]}, {"site": "Hf", "mean": 5.1, "tensor": [[5.33, -0.27, 0], [0.27, 5.33, 0], [0, 0, 4.64]]}, {"site": "B", "mean": 2.36, "tensor": [[3.23, -0.16, 0], [0.16, 3.23, 0], [0, 0, 0.63]]}, {"site": "O", "mean": -2.09, "tensor": [[-2.74, -0.75, 0.68], [-0.74, -2.07, 0.14], [0.52, 0.02, -1.46]]}]}, "ground_state": {"method": "r²SCAN", "program": "dft", "energy_above_hull_meV_per_atom": 0, "magnetic_order": "none"}, "notes_on_the_results": {"notes": ["The remaining notes are on the crystal's structure and ground state.", "The crystal's relaxation began in space group R3c with 20 atoms in the primitive cell, and ended within 0.03 Å of the higher symmetry of space group R-3c."]}, "run_times": {"this_property": ["HSE06 single point (20 atoms, 16 k-points): 39 s on 16 vCPUs (Intel Xeon).", "HSE06 DFPT permittivity and Born charges with their ground state (20 atoms, 16 k-points): 5.1 min on 16 vCPUs (Intel Xeon).", "Together these used 91 vCPU-minutes."]}}